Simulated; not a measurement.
{"formula": "Zr4V3Mn5", "space_group": "Amm2", "property": "relaxed structure and formation energy", "method": {"name": "r²SCAN", "program": "dft", "known_error": "On magnetic metals in our tests, it missed measured formation enthalpies by 0.08 eV per atom and volumes by 2% on average. Its competing phases and elements may have used any of our builds. Put on one zero, their energies agreed within 0.13 meV per atom in nine of ten, but about one magnetic run in fifty ended in another state."}, "notes": ["A learned potential took the relaxation's first steps, and DFT finished it. No distortion of lower symmetry was looked for, except any that an order of spins or orbitals brings, so the crystal may be unstable against one.", "The hull is built from a list of measured and predicted phases of these elements, in the same method. Most of those were relaxed by a learned potential and then loosely by DFT, which in a few left the potential's cell as it was.", "In our tests the cohesive energies of 22 transition metals missed by 0.4 eV per atom on average, and a compound carries its elements' errors in proportion.", "The states at the Fermi level are averaged over about 0.1 eV.", "A label such as Zr1 counts that element's sites, in the structure's order.", "The formation energy is relative to ω-Zr (lower in r²SCAN than its usual form), bcc V and antiferromagnetic δ-Mn (lower in r²SCAN than its usual form).", "Our list of phases has no other structure of this formula, so none was compared.", "r²SCAN can give a metal moments that are too large, or that the real one lacks, and can choose the wrong order."], "values": {"formation_energy_eV_per_atom": -0.141, "energy_above_hull_meV_per_atom": 19, "cohesive_energy_eV_per_atom": 4.55, "band_gap_eV": 0.0, "states_at_fermi_level_per_eV_per_atom": 0.69, "unenhanced_sommerfeld_coefficient_mJ_per_K2_per_mol_of_atoms": 1.63, "density_g_per_cm3": 6.65, "volume_Å3_per_atom": 16.5, "magnetic_order": "ferrimagnetic", "kind_of_order_is_decided_in_this_method": true, "net_moment_μB_per_formula_unit": 4.8, "dimensions_of_bonding": 3, "is_polar": true, "nearest_neighbours_Å": {"V–Mn": 2.52, "Zr–Mn": 2.93, "Zr–V": 2.97}, "neighbours": {"Zr1": "7 Mn (1 at 2.93, 2 at 2.94 and 4 at 3.06 Å), 5 V (1 at 3.06, 2 at 3.09 and 2 at 3.12 Å) and 4 Zr (1 at 3.11, 1 at 3.19 and 2 at 3.24 Å)", "Zr2": "4 V (1 at 2.97, 1 at 3.08 and 2 at 3.10 Å), 8 Mn at 2.98 to 3.07 Å and 4 Zr (1 at 3.02, 1 at 3.19 and 2 at 3.24 Å)", "V1": "4 Mn (2 at 2.59 and 2 at 2.68 Å), 2 V at 2.59 Å and 6 Zr (2 at 2.97 and 4 at 3.09 Å) [icosahedron]", "V2": "5 Mn (1 at 2.52, 2 at 2.54 and 2 at 2.59 Å), 1 V at 2.59 Å and 6 Zr at 3.06 to 3.12 Å [icosahedron]", "Mn1 and Mn3": "2 V at 2.52 to 2.54 Å, 4 Mn at 2.60 to 2.71 Å and 6 Zr at 2.93 to 3.07 Å [icosahedron]", "Mn2": "4 V (3 at 2.59 and 1 at 2.68 Å), 2 Mn at 2.64 and 2.70 Å and 6 Zr (2 at 2.98 and 4 at 3.06 Å) [icosahedron]"}, "lowest_mixture_of_other_formulas": [{"formula": "ZrVMn", "space_group": "Imma", "share_of_atoms": 0.75, "formation_energy_eV_per_atom": -0.156, "structure_is_from": "OQMD"}, {"formula": "ZrMn2", "space_group": "P6_3/mmc", "share_of_atoms": 0.25, "formation_energy_eV_per_atom": -0.171, "structure_is_from": "the Materials Project"}], "energy_above_that_mixture_meV_per_atom": 19}, "structure": {"cell": {"a": 8.156, "b": 5.346, "c": 9.081}, "sites": [["Zr", "4c", 0.1908, 0, 0], ["Zr", "4c", 0.3146, 0, 0.3327], ["V", "2a", 0, 0, 0.4965], ["V", "4c", 0.2536, 0, 0.6679], ["Mn", "2b", 0.5, 0, 0.8359], ["Mn", "4d", 0, 0.247, 0.2516], ["Mn", "4e", 0.5, 0.247, 0.0828]], "relaxed_in": "r²SCAN", "before_relaxation": {"source": "a guess, made by putting other elements into another crystal's structure, and relaxing or resizing it with learned potentials", "space_group": "Amm2", "cell": {"a": 8.342, "b": 5.327, "c": 9.115}, "sites": [["Zr", "4c", 0.1888, 0, 0], ["Zr", "4c", 0.3169, 0, 0.3341], ["V", "2a", 0, 0, 0.4904], ["V", "4c", 0.2564, 0, 0.6672], ["Mn", "2b", 0.5, 0, 0.8383], ["Mn", "4d", 0, 0.2461, 0.2533], ["Mn", "4e", 0.5, 0.2455, 0.083]]}}, "notes_on_the_results": {"notes": ["The relaxed crystal is itself among the listed phases, one built by analogy with a form of Ti₄V₃Mn₅."]}, "run_times": {"relaxation_and_ground_state": ["The learned potential PET-OMat, first guess at the structure, which DFT may not use (12 atoms): 13 s on 4 vCPUs (AMD EPYC).", "r²SCAN single point (12 atoms, 48 k-points, spin-polarised): 51 s on 4 vCPUs (AMD EPYC).", "r²SCAN relaxation, 4 runs (spin-polarised): from 34 s (12 atoms, 180 k-points, 7 steps) to 57 s (12 atoms, 180 k-points, 6 steps) on 16 vCPUs (AMD EPYC), summing to 3.4 min.", "r²SCAN single point (12 atoms, 240 k-points, light settings): 25 s on 4 vCPUs (AMD EPYC).", "r²SCAN single point, 63 runs (spin-polarised): from 12 s (12 atoms, 240 k-points, light settings) to 59 s (24 atoms, 240 k-points) on 16 vCPUs (AMD EPYC), summing to 31 min.", "r²SCAN single point with band energies (12 atoms, 480 k-points, bands at 193 k-points, spin-polarised): 54 s on 16 vCPUs (AMD EPYC).", "Together these used 9.5 vCPU-hours."]}}